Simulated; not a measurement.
{"formula": "ScNpCl6", "space_group": "C2/m", "property": "band gap", "method": {"name": "HSE06, without phonons or spin–orbit coupling", "program": "dft", "known_error": "We have no test on such magnets, and in our tests on four magnetic dioxides of actinides HSE06 missed the measured gap by 0.3 eV on average."}, "notes": ["The least direct gap is taken within one spin.", "Spin–orbit coupling, which is left out, splits a partly filled f shell, and may change this gap markedly.", "Coordinates of k are in the reciprocal axes of the conventional cell.", "The remaining notes are on the crystal's structure and ground state.", "A partly filled 5f shell has several states in r²SCAN, and a calculation can end in one that is up to 0.1 eV per atom above the lowest, with another gap and another ranking of the magnetic orders.", "The ground state's moments on neptunium are the spins alone, without the orbital moments that spin–orbit coupling brings. The real moments on neptunium, and their order, may be quite different, or they may vanish.", "r²SCAN puts the filled 5f levels of neptunium too high and the empty ones too low, so the real gap may be much wider than r²SCAN's, as it was by 1.5 to 2 eV in our tests of three dioxides.", "r²SCAN+rVV10 can choose the wrong magnetic order, or give one to a crystal that really has none."], "caution": "The crystal's structure or ground state is in some doubt; see the notes after the results.", "values": {"band_gap_eV": 2.93, "gap_type": "indirect", "valence_top_at": "Γ", "conduction_bottom_at": "zone-boundary point k = (0, 1, 0)", "least_direct_gap_eV": 3.0, "least_direct_gap_at": "zone-boundary point k = (0, 1, 0)", "band_gap_with_spin_orbit_eV": null}, "structure": {"cell": {"a": 6.585, "b": 10.761, "c": 6.449, "beta": 106.12}, "sites": [["Sc", "2a", 0, 0, 0], ["Np", "2d", 0, 0.5, 0.5], ["Cl", "4i", 0.2492, 0, 0.7725], ["Cl", "8j", 0.2188, 0.1611, 0.2377]], "relaxed_in": "r²SCAN+rVV10", "starting_structure": "a calculated one from the Alexandria database"}, "ground_state": {"method": "r²SCAN+rVV10", "program": "dft", "energy_above_hull_meV_per_atom": 87, "band_gap_eV": 1.54, "band_gap_with_spin_orbit_eV": 1.26, "magnetic_order": "ferromagnetic", "kind_of_order_is_decided_in_this_method": false}, "notes_on_the_results": {"notes": ["Both edges belong to the majority spin.", "HSE06 with spin–orbit coupling isn't set up here for magnets. The change that the coupling makes in r²SCAN+rVV10 would leave a gap of 2.66 eV, but what it does to this partly filled shell there needn't hold in HSE06.", "The remaining notes are on the crystal's structure and ground state.", "The magnetic order is undecided, since the lowest states are too close to rank with confidence.", "The gap depends on the order: in r²SCAN+rVV10 and on the same k-points, another state, with opposed spins and no net moment, has a gap that is 0.10 eV wider."]}, "run_times": {"this_property": ["HSE06 single point with band energies, 2 runs (8 atoms, 30 k-points, bands at 5 k-points, spin-polarised): 3.9 to 5.0 min each on 16 vCPUs (Intel Xeon).", "PBEsol+U single point, 2 runs (8 atoms, 18 k-points, spin-polarised): 10 to 76 s each on 4 vCPUs (Intel Xeon).", "PBEsol+U search for the lowest filling of the orbitals (8 atoms, 18 k-points, spin-polarised, light settings): 63 s on 4 vCPUs (Intel Xeon).", "Together these used 2.5 vCPU-hours."]}}